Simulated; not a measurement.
{"series": "Wet etching by H₂O₂, as an oxidant, with 3 further water molecules: SiH(OH) in a ring of SiH₂", "what_changes": "the ring's size", "about": "These values are gathered from the members' own records, and the series may have further members that aren't given here. A pair of members is compared in the methods that have both. The methods disagree on it if two put it in opposite orders, each by more than any stated margin, and it's otherwise too close to tell if one is within that margin. Signs are counted likewise. A percentage is null where the mean size is within the margin. Agreement between methods doesn't show that they're right.", "quantities": [{"quantity": "the free-energy barrier at 25 °C, in kJ/mol, as the largest rise from the separate reactants, their complex or an intermediate", "methods_and_checks": ["Each cluster is a free molecule, whose name gives the bond that breaks after a dash, or as atoms 1 and 2 of its SMILES, and one step's rate isn't a film's etch rate. The functionals' values are def2-TZVPD single points by PySCF 2.15.1, in SMD water unless another continuum is named, on B3LYP-D4's structures, which a learned potential proposed, and with B3LYP-D4's vibrations. Any CCSD(T) is Psi4 1.11's DLPNO, with MP2's correction to the basis limit and ωB97M-V's solvation. The separate reactants are the cluster alone, and the etchant with its waters, each at 1 mol/L but for water, which is pure. Every method's barrier is along the path whose top is the lowest found by ωB97M-V, though it may start from a minimum beside that path, and every method's highest free energy is on that same path, which needn't be the lowest by the other methods. These calculations missed their check against measurements. ωB97M-V's barriers are 13 kJ/mol (17%) off on average for molecules in water, and order 49 of 53 clearly different pairs rightly, but its differences are about as far off as the measured ones are large. Against films' etch rates it's 27 kJ/mol (30%) off for Si, Ge and their compounds, and 44 (54%) too low for metals' oxides. It orders only 24 of 35 clear pairs of films rightly, and wrongly makes nitride faster than silica in dilute HF, and Ge slower than Si in H₂O₂.", "In our oxidations by peroxides, ωB97M-V is on average 14 kJ/mol (about 12% of the barrier) above CCSD(T) at 100 highest saddles whose O–O is over 1.7 Å, by up to 49, but on average level with it at 292 shorter ones. So a barrier with a long O–O is probably too high, and its choice between two mechanisms with unlike O–O lengths is unreliable.", "The products' complex is the lowest oxidised form that was found, which may lie further steps beyond the last saddle."], "members": [{"member": "SiH(OH)–SiH₂ in the ring SiH(OH)(SiH₂)₃", "note": "Oxidation in several steps.", "ωB97M-V": 79.8, "PBE0-D3(BJ)": 65.7, "LC-ωPBE-D3(BJ)": 94.4, "CCSD(T)": 84.2, "ωB97M-V in C-PCM": 85.9}, {"member": "SiH(OH)–SiH₂ in the ring SiH(OH)(SiH₂)₄", "note": "Oxidation in several steps.", "ωB97M-V": 87.1, "PBE0-D3(BJ)": 72.4, "r²SCAN-D4": 54.7, "LC-ωPBE-D3(BJ)": 107.1, "ωB97M-V in C-PCM": 85.0}, {"member": "SiH(OH)–SiH₂ in the ring SiH(OH)(SiH₂)₅", "note": "Oxidation in several steps.", "ωB97M-V": 89.4, "PBE0-D3(BJ)": 85.0, "r²SCAN-D4": 69.8, "LC-ωPBE-D3(BJ)": 106.1, "ωB97M-V in C-PCM": 96.0}]}, {"quantity": "the path's highest free energy above the separate reactants at 25 °C, in kJ/mol", "methods_and_checks": ["Each cluster is a free molecule, whose name gives the bond that breaks after a dash, or as atoms 1 and 2 of its SMILES, and one step's rate isn't a film's etch rate. The functionals' values are def2-TZVPD single points by PySCF 2.15.1, in SMD water unless another continuum is named, on B3LYP-D4's structures, which a learned potential proposed, and with B3LYP-D4's vibrations. Any CCSD(T) is Psi4 1.11's DLPNO, with MP2's correction to the basis limit and ωB97M-V's solvation. The separate reactants are the cluster alone, and the etchant with its waters, each at 1 mol/L but for water, which is pure. Every method's barrier is along the path whose top is the lowest found by ωB97M-V, though it may start from a minimum beside that path, and every method's highest free energy is on that same path, which needn't be the lowest by the other methods. These calculations missed their check against measurements. ωB97M-V's barriers are 13 kJ/mol (17%) off on average for molecules in water, and order 49 of 53 clearly different pairs rightly, but its differences are about as far off as the measured ones are large. Against films' etch rates it's 27 kJ/mol (30%) off for Si, Ge and their compounds, and 44 (54%) too low for metals' oxides. It orders only 24 of 35 clear pairs of films rightly, and wrongly makes nitride faster than silica in dilute HF, and Ge slower than Si in H₂O₂.", "In our oxidations by peroxides, ωB97M-V is on average 14 kJ/mol (about 12% of the barrier) above CCSD(T) at 100 highest saddles whose O–O is over 1.7 Å, by up to 49, but on average level with it at 292 shorter ones. So a barrier with a long O–O is probably too high, and its choice between two mechanisms with unlike O–O lengths is unreliable.", "The products' complex is the lowest oxidised form that was found, which may lie further steps beyond the last saddle."], "members": [{"member": "SiH(OH)–SiH₂ in the ring SiH(OH)(SiH₂)₃", "ωB97M-V": 79.8, "PBE0-D3(BJ)": 65.7, "LC-ωPBE-D3(BJ)": 94.4, "CCSD(T)": 84.2, "ωB97M-V in C-PCM": 85.9}, {"member": "SiH(OH)–SiH₂ in the ring SiH(OH)(SiH₂)₄", "ωB97M-V": 87.1, "PBE0-D3(BJ)": 72.4, "r²SCAN-D4": 54.7, "LC-ωPBE-D3(BJ)": 107.1, "ωB97M-V in C-PCM": 85.0}, {"member": "SiH(OH)–SiH₂ in the ring SiH(OH)(SiH₂)₅", "ωB97M-V": 89.4, "PBE0-D3(BJ)": 85.0, "r²SCAN-D4": 69.8, "LC-ωPBE-D3(BJ)": 106.1, "ωB97M-V in C-PCM": 96.0}]}, {"quantity": "the free energy of the whole reaction with the neutral reagent, between separate molecules with no explicit water at 25 °C, in kJ/mol", "methods_and_checks": ["Each cluster is a free molecule, whose name gives the bond that breaks after a dash, or as atoms 1 and 2 of its SMILES, and one step's rate isn't a film's etch rate. The functionals' values are def2-TZVPD single points by PySCF 2.15.1, in SMD water unless another continuum is named, on B3LYP-D4's structures, which a learned potential proposed, and with B3LYP-D4's vibrations. Any CCSD(T) is Psi4 1.11's DLPNO, with MP2's correction to the basis limit and ωB97M-V's solvation. The separate reactants are the cluster alone, and the etchant with its waters, each at 1 mol/L but for water, which is pure.", "Against eight measured equilibria, ωB97M-V's net reactions are 28 kJ/mol (109%) too favourable for the four in which HF replaces a borate's OH, and 6 (47%) off on average for the rest."], "members": [{"member": "SiH(OH)–SiH₂ in the ring SiH(OH)(SiH₂)₃", "ωB97M-V": -549.3, "PBE0-D3(BJ)": -523.1, "r²SCAN-D4": -537.2, "LC-ωPBE-D3(BJ)": -543.1, "CCSD(T)": -558.1, "ωB97M-V in C-PCM": -550.9}, {"member": "SiH(OH)–SiH₂ in the ring SiH(OH)(SiH₂)₄", "ωB97M-V": -524.8, "PBE0-D3(BJ)": -497.8, "r²SCAN-D4": -512.8, "LC-ωPBE-D3(BJ)": -515.1, "CCSD(T)": -532.2, "ωB97M-V in C-PCM": -526.8}, {"member": "SiH(OH)–SiH₂ in the ring SiH(OH)(SiH₂)₅", "ωB97M-V": -514.1, "PBE0-D3(BJ)": -488.3, "r²SCAN-D4": -502.9, "LC-ωPBE-D3(BJ)": -503.4, "CCSD(T)": -521.2, "ωB97M-V in C-PCM": -515.5}], "agreement": {"margin": 4.0, "all methods": {"on_each_member's_sign": {"agree": 3, "disagree": 0}, "on_each_pair's_order": {"agree": 3, "disagree": 0}}, "PBE0-D3(BJ) against ωB97M-V": {"on_each_member's_sign": {"agree": 3, "disagree": 0}, "on_each_pair's_order": {"agree": 3, "disagree": 0}, "mean_difference": 26.3, "mean_absolute_difference_as_percent_of_the_mean_size": 5.0, "mean_absolute_difference_in_changes_between_members_as_percent_of_their_mean_size": 3.4}, "r²SCAN-D4 against ωB97M-V": {"on_each_member's_sign": {"agree": 3, "disagree": 0}, "on_each_pair's_order": {"agree": 3, "disagree": 0}, "mean_difference": 11.8, "mean_absolute_difference_as_percent_of_the_mean_size": 2.2, "mean_absolute_difference_in_changes_between_members_as_percent_of_their_mean_size": 2.6}, "LC-ωPBE-D3(BJ) against ωB97M-V": {"on_each_member's_sign": {"agree": 3, "disagree": 0}, "on_each_pair's_order": {"agree": 3, "disagree": 0}, "mean_difference": 8.87, "mean_absolute_difference_as_percent_of_the_mean_size": 1.7, "mean_absolute_difference_in_changes_between_members_as_percent_of_their_mean_size": 12.8}, "CCSD(T) against ωB97M-V": {"on_each_member's_sign": {"agree": 3, "disagree": 0}, "on_each_pair's_order": {"agree": 3, "disagree": 0}, "mean_difference": -7.77, "mean_absolute_difference_as_percent_of_the_mean_size": 1.5, "mean_absolute_difference_in_changes_between_members_as_percent_of_their_mean_size": 4.8}, "ωB97M-V in C-PCM against ωB97M-V": {"on_each_member's_sign": {"agree": 3, "disagree": 0}, "on_each_pair's_order": {"agree": 3, "disagree": 0}, "mean_difference": -1.67, "mean_absolute_difference_as_percent_of_the_mean_size": 0.3, "mean_absolute_difference_in_changes_between_members_as_percent_of_their_mean_size": 1.7}}}]}